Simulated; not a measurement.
{"material": "amorphous Nb₀.₆Hf₀.₄O₁.₄N₀.₆ on 4H-SiC", "family": "amorphous insulators on GaN and silicon carbide", "design": {"channel": "4H-SiC", "host": "Nb", "guest": "Hf", "share": 0.4, "nitrogen": 0.3}, "what": "one periodic stack of amorphous Nb₀.₆Hf₀.₄O₁.₄N₀.₆ and 4H-SiC(0001), with two interfaces", "formula": "Hf13Nb19C120H24N23O51Si120", "method": "Quenched from the melt with the learned potential PET-MAD, and partly relaxed in r²SCAN with the channel's inner planes held. The barriers use this stack's line-up, HSE06 edges for the channel, and dielectric-dependent PBE0 edges for the vibrating glass. The channel is two mirrored halves, whose backs are capped with hydrogen and face each other across a gap.", "check_against_measurements": {"summary": "Barriers for holes were compared with 18 photoemission values from three groups, mostly of simple oxides on GaN. A change of insulator within one group's values was 0.63 eV off, against 1.03 eV for predicting no change, but among the metal oxides alone it was hardly better than predicting no change. Barriers for electrons failed the same check (1.6 eV off, no better than no change), and oxynitrides, the interface's own dipole and the other properties are unchecked.", "properties": {"barrier for holes": {"bar": "missed, with an error in a change of 0.63 eV, where 0.5 was allowed and predicting no change gives 1.03", "least_change_taken_as_resolved": "0.65 eV"}}, "failed": {"barrier for electrons": "an error in a change of 1.63 eV, against a bar of 0.50 and 1.60 for predicting no change"}}, "known_limit": "Against 12 measured cases on GaN and SiC, ten of this method's conduction edges were within about 0.8 eV, as often high as low. MgO's was about 3 eV too low, and that of an oxide of Al and Ti 1.5 eV too high. So a change in the barrier for electrons between insulators was no better than predicting none.", "caveats": ["By our own rule, a cell is partly crystallised if its cations' strongest Bragg peak is over half a perfect crystal's. Glassy ones have 0.15 to 0.4 of it, and some lie between.", "The hybrid's gaps of these glasses can miss those of real films by about 2 eV either way. Silica's is 9.9 eV against a measured 8.9 (Afanas'ev and Stesmans, 2000), and MgO's barriers on GaN are 2.3 eV for holes and 0.1 for electrons, against a measured 1.2 and 2.8 (Supardan and colleagues, 2019)."], "quench_ps": 13.8, "partly_crystallised": false, "strongest_bragg_peak_of_the_cations": 0.3, "barriers_ev": {"electrons": -0.148, "holes": 0.421}, "r2scan_gap_at_one_k_point_ev": 1.661, "largest_force_left_ev_angstrom": 0.093, "structure_from_learned_potential": {"lattice_angstrom": [[9.228, 5.328, 0.0], [-9.228, 5.328, 0.0], [0.0, 0.0, 43.558]], "sites_fractional": [["Si", 0.9975, 0.5002, 0.6299], ["Si", 0.1676, 0.8381, 0.6299], ["Si", 0.9993, 0.9996, 0.6301], ["Si", 0.1625, 0.3378, 0.6306], ["Si", 0.3308, 0.666, 0.6298], ["Si", 0.3331, 0.1698, 0.6276], ["Si", 0.4968, 0.5008, 0.629], ["Si", 0.6658, 0.8274, 0.6314], ["Si", 0.5009, 0.9998, 0.6298], ["Si", 0.6669, 0.3379, 0.6273], ["Si", 0.8332, 0.6687, 0.6275], ["Si", 0.8276, 0.1691, 0.6322], ["C", 0.1653, 0.6685, 0.616], ["C", 0.3348, 0.0021, 0.6148], ["C", 0.1635, 0.1694, 0.6158], ["C", 0.33, 0.5004, 0.615], ["C", 0.5, 0.8312, 0.6158], ["C", 0.499, 0.3362, 0.6145], ["C", 0.6645, 0.6652, 0.6143], ["C", 0.8311, 0.0005, 0.6174], ["C", 0.6644, 0.1677, 0.615], ["C", 0.835, 0.503, 0.614], ["C", 0.0014, 0.8363, 0.6144], ["C", 0.9953, 0.3327, 0.6156], ["Si", 0.1664, 0.6669, 0.5719], ["Si", 0.3337, 0.0, 0.5714], ["Si", 0.1654, 0.1672, 0.5718], ["Si", 0.3325, 0.5001, 0.5715], ["Si", 0.5001, 0.8327, 0.572], ["Si", 0.4998, 0.334, 0.5711], ["Si", 0.6659, 0.6666, 0.5713], ["Si", 0.8328, 0.0002, 0.5726], ["Si", 0.6664, 0.1664, 0.5716], ["Si", 0.8342, 0.5006, 0.571], ["Si", 0.0006, 0.8342, 0.5713], ["Si", 0.9988, 0.3327, 0.572], ["C", 0.1667, 0.5, 0.557], ["C", 0.3333, 0.8333, 0.557], ["C", 0.1667, 1.0, 0.557], ["C", 0.3333, 0.3333, 0.557], ["C", 0.5, 0.6667, 0.557], ["C", 0.5, 0.1667, 0.557], ["C", 0.6667, 0.5, 0.557], ["C", 0.8333, 0.8333, 0.557], ["C", 0.6667, 1.0, 0.557], ["C", 0.8333, 0.3333, 0.557], ["C", 0.0, 0.6667, 0.557], ["C", 0.0, 0.1667, 0.557], ["Si", 0.1667, 0.5, 0.5135], ["Si", 0.3333, 0.8333, 0.5135], ["Si", 0.1667, 1.0, 0.5135], ["Si", 0.3333, 0.3333, 0.5135], ["Si", 0.5, 0.6667, 0.5135], ["Si", 0.5, 0.1667, 0.5135], ["Si", 0.6667, 0.5, 0.5135], ["Si", 0.8333, 0.8333, 0.5135], ["Si", 0.6667, 1.0, 0.5135], ["Si", 0.8333, 0.3333, 0.5135], ["Si", 0.0, 0.6667, 0.5135], ["Si", 0.0, 0.1667, 0.5135], ["C", 0.1667, 0.6667, 0.4991], ["C", 0.3333, 0.0, 0.4991], ["C", 0.1667, 0.1667, 0.4991], ["C", 0.3333, 0.5, 0.4991], ["C", 0.5, 0.8333, 0.4991], ["C", 0.5, 0.3333, 0.4991], ["C", 0.6667, 0.6667, 0.4991], ["C", 0.8333, 0.0, 0.4991], ["C", 0.6667, 0.1667, 0.4991], ["C", 0.8333, 0.5, 0.4991], ["C", 0.0, 0.8333, 0.4991], ["C", 0.0, 0.3333, 0.4991], ["Si", 0.1667, 0.6667, 0.4557], ["Si", 0.3333, 0.0, 0.4557], ["Si", 0.1667, 0.1667, 0.4557], ["Si", 0.3333, 0.5, 0.4557], ["Si", 0.5, 0.8333, 0.4557], ["Si", 0.5, 0.3333, 0.4557], ["Si", 0.6667, 0.6667, 0.4557], ["Si", 0.8333, 0.0, 0.4557], ["Si", 0.6667, 0.1667, 0.4557], ["Si", 0.8333, 0.5, 0.4557], ["Si", 0.0, 0.8333, 0.4557], ["Si", 0.0, 0.3333, 0.4557], ["C", 1.0, 0.5, 0.4414], ["C", 0.1667, 0.8333, 0.4414], ["C", 0.0, 0.0, 0.4414], ["C", 0.1667, 0.3333, 0.4414], ["C", 0.3333, 0.6667, 0.4414], ["C", 0.3333, 0.1667, 0.4414], ["C", 0.5, 0.5, 0.4414], ["C", 0.6667, 0.8333, 0.4414], ["C", 0.5, 1.0, 0.4414], ["C", 0.6667, 0.3333, 0.4414], ["C", 0.8333, 0.6667, 0.4414], ["C", 0.8333, 0.1667, 0.4414], ["Si", 1.0, 0.5, 0.3979], ["Si", 0.1667, 0.8333, 0.3979], ["Si", 0.0, 0.0, 0.3979], ["Si", 0.1667, 0.3333, 0.3979], ["Si", 0.3333, 0.6667, 0.3979], ["Si", 0.3333, 0.1667, 0.3979], ["Si", 0.5, 0.5, 0.3979], ["Si", 0.6667, 0.8333, 0.3979], ["Si", 0.5, 1.0, 0.3979], ["Si", 0.6667, 0.3333, 0.3979], ["Si", 0.8333, 0.6667, 0.3979], ["Si", 0.8333, 0.1667, 0.3979], ["C", 0.1667, 0.6667, 0.3834], ["C", 0.3333, 0.0, 0.3834], ["C", 0.1667, 0.1667, 0.3834], ["C", 0.3333, 0.5, 0.3834], ["C", 0.5, 0.8333, 0.3834], ["C", 0.5, 0.3333, 0.3834], ["C", 0.6667, 0.6667, 0.3834], ["C", 0.8333, 0.0, 0.3834], ["C", 0.6667, 0.1667, 0.3834], ["C", 0.8333, 0.5, 0.3834], ["C", 0.0, 0.8333, 0.3834], ["C", 0.0, 0.3333, 0.3834], ["H", 0.1667, 0.6667, 0.3589], ["H", 0.3333, 0.0, 0.3589], ["H", 0.1667, 0.1667, 0.3589], ["H", 0.3333, 0.5, 0.3589], ["H", 0.5, 0.8333, 0.3589], ["H", 0.5, 0.3333, 0.3589], ["H", 0.6667, 0.6667, 0.3589], ["H", 0.8333, 0.0, 0.3589], ["H", 0.6667, 0.1667, 0.3589], ["H", 0.8333, 0.5, 0.3589], ["H", 0.0, 0.8333, 0.3589], ["H", 0.0, 0.3333, 0.3589], ["Si", 0.0016, 0.5026, 0.9993], ["Si", 0.1624, 0.8321, 0.9997], ["Si", 0.007, 0.0064, 0.0001], ["Si", 0.1711, 0.3404, 0.9986], ["Si", 0.331, 0.6701, 0.9999], ["Si", 0.3359, 0.1768, 0.9984], ["Si", 0.5018, 0.5054, 0.9996], ["Si", 0.6687, 0.841, 0.0004], ["Si", 0.5011, 0.0038, 0.0077], ["Si", 0.6671, 0.3397, 0.9994], ["Si", 0.8346, 0.6733, 0.9997], ["Si", 0.8404, 0.1741, 0.999], ["C", 0.166, 0.6699, 0.0147], ["C", 0.3324, 0.004, 0.0123], ["C", 0.1703, 0.1728, 0.0143], ["C", 0.3362, 0.5062, 0.0144], ["C", 0.4999, 0.8362, 0.015], ["C", 0.5012, 0.3382, 0.0144], ["C", 0.6673, 0.6724, 0.0139], ["C", 0.8375, 0.0055, 0.0135], ["C", 0.6697, 0.1712, 0.0135], ["C", 0.8346, 0.5042, 0.0136], ["C", 0.0019, 0.838, 0.0149], ["C", 0.003, 0.3379, 0.0144], ["Si", 0.1658, 0.6664, 0.0578], ["Si", 0.3322, 0.0006, 0.058], ["Si", 0.1675, 0.1683, 0.0575], ["Si", 0.3334, 0.5006, 0.0575], ["Si", 0.4998, 0.8328, 0.0588], ["Si", 0.4998, 0.3347, 0.0576], ["Si", 0.6667, 0.6674, 0.0576], ["Si", 0.8349, 0.0012, 0.0575], ["Si", 0.6681, 0.1681, 0.0583], ["Si", 0.8337, 0.501, 0.0573], ["Si", 0.0001, 0.8337, 0.0579], ["Si", 0.001, 0.3341, 0.0575], ["C", 0.1667, 0.5, 0.0721], ["C", 0.3333, 0.8333, 0.0721], ["C", 0.1667, 1.0, 0.0721], ["C", 0.3333, 0.3333, 0.0721], ["C", 0.5, 0.6667, 0.0721], ["C", 0.5, 0.1667, 0.0721], ["C", 0.6667, 0.5, 0.0721], ["C", 0.8333, 0.8333, 0.0721], ["C", 0.6667, 1.0, 0.0721], ["C", 0.8333, 0.3333, 0.0721], ["C", 0.0, 0.6667, 0.0721], ["C", 0.0, 0.1667, 0.0721], ["Si", 0.1667, 0.5, 0.1156], ["Si", 0.3333, 0.8333, 0.1156], ["Si", 0.1667, 1.0, 0.1156], ["Si", 0.3333, 0.3333, 0.1156], ["Si", 0.5, 0.6667, 0.1156], ["Si", 0.5, 0.1667, 0.1156], ["Si", 0.6667, 0.5, 0.1156], ["Si", 0.8333, 0.8333, 0.1156], ["Si", 0.6667, 1.0, 0.1156], ["Si", 0.8333, 0.3333, 0.1156], ["Si", 0.0, 0.6667, 0.1156], ["Si", 0.0, 0.1667, 0.1156], ["C", 0.1667, 0.6667, 0.1301], ["C", 0.3333, 0.0, 0.1301], ["C", 0.1667, 0.1667, 0.1301], ["C", 0.3333, 0.5, 0.1301], ["C", 0.5, 0.8333, 0.1301], ["C", 0.5, 0.3333, 0.1301], ["C", 0.6667, 0.6667, 0.1301], ["C", 0.8333, 0.0, 0.1301], ["C", 0.6667, 0.1667, 0.1301], ["C", 0.8333, 0.5, 0.1301], ["C", 0.0, 0.8333, 0.1301], ["C", 0.0, 0.3333, 0.1301], ["Si", 0.1667, 0.6667, 0.1734], ["Si", 0.3333, 0.0, 0.1734], ["Si", 0.1667, 0.1667, 0.1734], ["Si", 0.3333, 0.5, 0.1734], ["Si", 0.5, 0.8333, 0.1734], ["Si", 0.5, 0.3333, 0.1734], ["Si", 0.6667, 0.6667, 0.1734], ["Si", 0.8333, 0.0, 0.1734], ["Si", 0.6667, 0.1667, 0.1734], ["Si", 0.8333, 0.5, 0.1734], ["Si", 0.0, 0.8333, 0.1734], ["Si", 0.0, 0.3333, 0.1734], ["C", 1.0, 0.5, 0.1877], ["C", 0.1667, 0.8333, 0.1877], ["C", 0.0, 0.0, 0.1877], ["C", 0.1667, 0.3333, 0.1877], ["C", 0.3333, 0.6667, 0.1877], ["C", 0.3333, 0.1667, 0.1877], ["C", 0.5, 0.5, 0.1877], ["C", 0.6667, 0.8333, 0.1877], ["C", 0.5, 1.0, 0.1877], ["C", 0.6667, 0.3333, 0.1877], ["C", 0.8333, 0.6667, 0.1877], ["C", 0.8333, 0.1667, 0.1877], ["Si", 1.0, 0.5, 0.2312], ["Si", 0.1667, 0.8333, 0.2312], ["Si", 0.0, 0.0, 0.2312], ["Si", 0.1667, 0.3333, 0.2312], ["Si", 0.3333, 0.6667, 0.2312], ["Si", 0.3333, 0.1667, 0.2312], ["Si", 0.5, 0.5, 0.2312], ["Si", 0.6667, 0.8333, 0.2312], ["Si", 0.5, 1.0, 0.2312], ["Si", 0.6667, 0.3333, 0.2312], ["Si", 0.8333, 0.6667, 0.2312], ["Si", 0.8333, 0.1667, 0.2312], ["C", 0.1667, 0.6667, 0.2457], ["C", 0.3333, 0.0, 0.2457], ["C", 0.1667, 0.1667, 0.2457], ["C", 0.3333, 0.5, 0.2457], ["C", 0.5, 0.8333, 0.2457], ["C", 0.5, 0.3333, 0.2457], ["C", 0.6667, 0.6667, 0.2457], ["C", 0.8333, 0.0, 0.2457], ["C", 0.6667, 0.1667, 0.2457], ["C", 0.8333, 0.5, 0.2457], ["C", 0.0, 0.8333, 0.2457], ["C", 0.0, 0.3333, 0.2457], ["H", 0.1667, 0.6667, 0.2703], ["H", 0.3333, 0.0, 0.2703], ["H", 0.1667, 0.1667, 0.2703], ["H", 0.3333, 0.5, 0.2703], ["H", 0.5, 0.8333, 0.2703], ["H", 0.5, 0.3333, 0.2703], ["H", 0.6667, 0.6667, 0.2703], ["H", 0.8333, 0.0, 0.2703], ["H", 0.6667, 0.1667, 0.2703], ["H", 0.8333, 0.5, 0.2703], ["H", 0.0, 0.8333, 0.2703], ["H", 0.0, 0.3333, 0.2703], ["N", 0.4812, 0.809, 0.7203], ["O", 0.1486, 0.8206, 0.9617], ["N", 0.6384, 0.4533, 0.8927], ["O", 0.469, 0.9699, 0.8566], ["Hf", 0.1802, 0.7798, 0.8093], ["Hf", 0.4399, 0.1805, 0.7501], ["O", 0.6555, 0.8618, 0.9637], ["Hf", 0.71, 0.3485, 0.8095], ["O", 0.2491, 0.6804, 0.8408], ["O", 0.4452, 0.3696, 0.765], ["N", 0.1663, 0.5996, 0.7826], ["Nb", 0.4868, 0.6291, 0.6993], ["O", 0.678, 0.0401, 0.8995], ["O", 0.3304, 0.9905, 0.7217], ["N", 0.508, 0.7153, 0.9039], ["N", 0.8048, 0.173, 0.6718], ["O", 0.5856, 0.8438, 0.8333], ["O", 0.0525, 0.7896, 0.7751], ["O", 0.6339, 0.6422, 0.7245], ["O", 0.3219, 0.1697, 0.6649], ["Nb", 0.3398, 0.8502, 0.694], ["Nb", 0.8866, 0.2189, 0.7555], ["O", 0.2363, 0.1024, 0.7801], ["O", 0.0676, 0.3012, 0.7272], ["O", 0.7332, 0.0289, 0.7796], ["O", 0.0044, 0.6769, 0.9114], ["Nb", 0.8427, 0.7932, 0.6997], ["N", 0.3263, 0.68, 0.9609], ["O", 0.8247, 0.7311, 0.8705], ["O", 0.558, 0.1641, 0.785], ["Hf", 0.1673, 0.1814, 0.93], ["O", 0.3226, 0.6601, 0.6686], ["O", 0.9958, 0.4918, 0.668], ["Hf", 0.9758, 0.8329, 0.9315], ["O", 0.841, 0.6946, 0.9629], ["N", 0.1881, 0.8604, 0.6696], ["N", 0.2677, 0.1974, 0.7237], ["N", 0.2313, 0.9598, 0.8396], ["O", 0.0098, 0.5026, 0.9617], ["Nb", 0.1881, 0.6914, 0.9321], ["Nb", 0.1907, 0.0306, 0.6937], ["Nb", 0.2323, 0.3029, 0.7513], ["N", 0.4352, 0.6226, 0.7839], ["N", 0.4996, 0.9768, 0.6693], ["O", 0.007, 0.9861, 0.6686], ["O", 0.339, 0.187, 0.9609], ["O", 0.501, 0.504, 0.9615], ["N", 0.9812, 0.9588, 0.8189], ["O", 0.5954, 0.2803, 0.7201], ["O", 0.4857, 0.5075, 0.6666], ["O", 0.0277, 0.0107, 0.9623], ["Hf", 0.6184, 0.5698, 0.7761], ["O", 0.1637, 0.5141, 0.9133], ["O", 0.018, 0.2087, 0.9092], ["Nb", 0.3401, 0.6912, 0.7571], ["O", 0.1821, 0.6614, 0.7202], ["O", 0.3902, 0.8716, 0.7866], ["Nb", 0.7603, 0.3048, 0.6974], ["N", 0.8354, 0.351, 0.9054], ["Nb", 0.5911, 0.9932, 0.807], ["Hf", 0.6773, 0.9758, 0.6977], ["O", 0.6566, 0.3355, 0.9626], ["Hf", 0.8498, 0.5453, 0.8801], ["Nb", 0.321, 0.9864, 0.8825], ["Hf", 0.5254, 0.3298, 0.9294], ["Nb", 0.1875, 0.0971, 0.8229], ["O", 0.7089, 0.1513, 0.8318], ["O", 0.8241, 0.4012, 0.8489], ["Nb", 0.2787, 0.5268, 0.8137], ["O", 0.8465, 0.1897, 0.9619], ["N", 0.1806, 0.3457, 0.9597], ["Hf", 0.6599, 0.2045, 0.8745], ["O", 0.544, 0.2661, 0.842], ["O", 0.8411, 0.8917, 0.9144], ["O", 0.3511, 0.3524, 0.911], ["N", 0.7702, 0.4965, 0.7722], ["O", 0.8135, 0.9342, 0.7248], ["N", 0.8851, 0.6676, 0.7224], ["N", 0.9249, 0.4122, 0.7255], ["Nb", 0.9656, 0.3332, 0.9297], ["O", 0.976, 0.677, 0.8331], ["Nb", 0.6695, 0.8879, 0.9202], ["Nb", 0.8482, 0.7489, 0.829], ["O", 0.157, 0.3601, 0.6681], ["Hf", 0.4943, 0.4183, 0.8566], ["Nb", 0.434, 0.7549, 0.8649], ["N", 0.4717, 0.1484, 0.9028], ["Nb", 0.1203, 0.4688, 0.7002], ["O", 0.2118, 0.3391, 0.8], ["O", 0.0194, 0.1453, 0.7669], ["O", 0.0398, 0.9313, 0.7231], ["O", 0.7191, 0.1389, 0.729], ["O", 0.2842, 0.2437, 0.8523], ["O", 0.8817, 0.3239, 0.787], ["Hf", 0.3515, 0.5244, 0.934], ["O", 0.1583, 0.9963, 0.9082], ["N", 0.3999, 0.561, 0.8497], ["N", 0.3161, 0.5093, 0.7261], ["N", 0.6681, 0.8085, 0.6713], ["Hf", 0.9659, 0.9334, 0.7674], ["N", 0.3095, 0.8133, 0.9009], ["O", 0.6816, 0.3588, 0.6643], ["Nb", 0.9475, 0.5896, 0.7512], ["N", 0.6516, 0.5425, 0.8223], ["O", 0.7768, 0.7765, 0.7835], ["O", 0.8384, 0.6822, 0.6644]]}, "structure_after_r2scan": {"lattice_angstrom": [[9.228, 5.328, 0.0], [-9.228, 5.328, 0.0], [0.0, 0.0, 43.558]], "sites_fractional": [["Si", 0.9973, 0.4971, 0.6295], ["Si", 0.1657, 0.8338, 0.6296], ["Si", 0.9991, 0.9975, 0.6296], ["Si", 0.1618, 0.334, 0.63], ["Si", 0.3296, 0.6622, 0.6293], ["Si", 0.3316, 0.1657, 0.6277], ["Si", 0.4954, 0.4966, 0.628], ["Si", 0.6634, 0.8227, 0.6308], ["Si", 0.4978, 0.9958, 0.6298], ["Si", 0.6661, 0.3352, 0.6275], ["Si", 0.8324, 0.6663, 0.6273], ["Si", 0.825, 0.1649, 0.6319], ["C", 0.1645, 0.6653, 0.6156], ["C", 0.3329, 0.9987, 0.6146], ["C", 0.1635, 0.167, 0.6154], ["C", 0.3291, 0.4973, 0.6145], ["C", 0.4986, 0.8286, 0.6155], ["C", 0.4977, 0.3321, 0.6144], ["C", 0.6636, 0.6616, 0.6139], ["C", 0.83, 0.9973, 0.6173], ["C", 0.6623, 0.1648, 0.6149], ["C", 0.8344, 0.5006, 0.6141], ["C", 0.0002, 0.8335, 0.6142], ["C", 0.9942, 0.3293, 0.6154], ["Si", 0.1662, 0.6665, 0.5718], ["Si", 0.3335, 0.9995, 0.5715], ["Si", 0.1655, 0.1669, 0.5717], ["Si", 0.3323, 0.4996, 0.5713], ["Si", 0.4999, 0.8322, 0.5719], ["Si", 0.4996, 0.3331, 0.5711], ["Si", 0.6658, 0.666, 0.5711], ["Si", 0.8326, 0.9997, 0.5725], ["Si", 0.6659, 0.1659, 0.5717], ["Si", 0.8341, 0.5003, 0.5711], ["Si", 0.0005, 0.8337, 0.5712], ["Si", 0.9984, 0.332, 0.5719], ["C", 0.1667, 0.5, 0.557], ["C", 0.3333, 0.8333, 0.557], ["C", 0.1667, 1.0, 0.557], ["C", 0.3333, 0.3333, 0.557], ["C", 0.5, 0.6667, 0.557], ["C", 0.5, 0.1667, 0.557], ["C", 0.6667, 0.5, 0.557], ["C", 0.8333, 0.8333, 0.557], ["C", 0.6667, 1.0, 0.557], ["C", 0.8333, 0.3333, 0.557], ["C", 0.0, 0.6667, 0.557], ["C", 0.0, 0.1667, 0.557], ["Si", 0.1667, 0.5, 0.5135], ["Si", 0.3333, 0.8333, 0.5135], ["Si", 0.1667, 1.0, 0.5135], ["Si", 0.3333, 0.3333, 0.5135], ["Si", 0.5, 0.6667, 0.5135], ["Si", 0.5, 0.1667, 0.5135], ["Si", 0.6667, 0.5, 0.5135], ["Si", 0.8333, 0.8333, 0.5135], ["Si", 0.6667, 1.0, 0.5135], ["Si", 0.8333, 0.3333, 0.5135], ["Si", 0.0, 0.6667, 0.5135], ["Si", 0.0, 0.1667, 0.5135], ["C", 0.1667, 0.6667, 0.4991], ["C", 0.3333, 0.0, 0.4991], ["C", 0.1667, 0.1667, 0.4991], ["C", 0.3333, 0.5, 0.4991], ["C", 0.5, 0.8333, 0.4991], ["C", 0.5, 0.3333, 0.4991], ["C", 0.6667, 0.6667, 0.4991], ["C", 0.8333, 0.0, 0.4991], ["C", 0.6667, 0.1667, 0.4991], ["C", 0.8333, 0.5, 0.4991], ["C", 0.0, 0.8333, 0.4991], ["C", 0.0, 0.3333, 0.4991], ["Si", 0.1667, 0.6667, 0.4557], ["Si", 0.3333, 0.0, 0.4557], ["Si", 0.1667, 0.1667, 0.4557], ["Si", 0.3333, 0.5, 0.4557], ["Si", 0.5, 0.8333, 0.4557], ["Si", 0.5, 0.3333, 0.4557], ["Si", 0.6667, 0.6667, 0.4557], ["Si", 0.8333, 0.0, 0.4557], ["Si", 0.6667, 0.1667, 0.4557], ["Si", 0.8333, 0.5, 0.4557], ["Si", 0.0, 0.8333, 0.4557], ["Si", 0.0, 0.3333, 0.4557], ["C", 1.0, 0.5, 0.4414], ["C", 0.1667, 0.8333, 0.4414], ["C", 0.0, 0.0, 0.4414], ["C", 0.1667, 0.3333, 0.4414], ["C", 0.3333, 0.6667, 0.4414], ["C", 0.3333, 0.1667, 0.4414], ["C", 0.5, 0.5, 0.4414], ["C", 0.6667, 0.8333, 0.4414], ["C", 0.5, 1.0, 0.4414], ["C", 0.6667, 0.3333, 0.4414], ["C", 0.8333, 0.6667, 0.4414], ["C", 0.8333, 0.1667, 0.4414], ["Si", 1.0, 0.5, 0.3979], ["Si", 0.1667, 0.8333, 0.3979], ["Si", 0.0, 0.0, 0.3979], ["Si", 0.1667, 0.3333, 0.3979], ["Si", 0.3333, 0.6667, 0.3979], ["Si", 0.3333, 0.1667, 0.3979], ["Si", 0.5, 0.5, 0.3979], ["Si", 0.6667, 0.8333, 0.3979], ["Si", 0.5, 1.0, 0.3979], ["Si", 0.6667, 0.3333, 0.3979], ["Si", 0.8333, 0.6667, 0.3979], ["Si", 0.8333, 0.1667, 0.3979], ["C", 0.1667, 0.6667, 0.3834], ["C", 0.3333, 0.0, 0.3834], ["C", 0.1667, 0.1667, 0.3834], ["C", 0.3333, 0.5, 0.3834], ["C", 0.5, 0.8333, 0.3834], ["C", 0.5, 0.3333, 0.3834], ["C", 0.6667, 0.6667, 0.3834], ["C", 0.8333, 0.0, 0.3834], ["C", 0.6667, 0.1667, 0.3834], ["C", 0.8333, 0.5, 0.3834], ["C", 0.0, 0.8333, 0.3834], ["C", 0.0, 0.3333, 0.3834], ["H", 0.1667, 0.6667, 0.3589], ["H", 0.3333, 0.0, 0.3589], ["H", 0.1667, 0.1667, 0.3589], ["H", 0.3333, 0.5, 0.3589], ["H", 0.5, 0.8333, 0.3589], ["H", 0.5, 0.3333, 0.3589], ["H", 0.6667, 0.6667, 0.3589], ["H", 0.8333, 0.0, 0.3589], ["H", 0.6667, 0.1667, 0.3589], ["H", 0.8333, 0.5, 0.3589], ["H", 0.0, 0.8333, 0.3589], ["H", 0.0, 0.3333, 0.3589], ["Si", 0.0017, 0.4986, 0.9991], ["Si", 0.1633, 0.8283, 0.9997], ["Si", 0.0074, 0.0025, 0.9998], ["Si", 0.171, 0.3355, 0.9981], ["Si", 0.332, 0.6664, 0.9996], ["Si", 0.3368, 0.1726, 0.9985], ["Si", 0.5027, 0.5022, 0.9997], ["Si", 0.6694, 0.8379, 0.0002], ["Si", 0.502, 0.0012, 0.0073], ["Si", 0.6679, 0.3365, 0.9996], ["Si", 0.8348, 0.6697, 0.9997], ["Si", 0.84, 0.1699, 0.9991], ["C", 0.1666, 0.6663, 0.0146], ["C", 0.333, 0.0006, 0.0126], ["C", 0.1705, 0.1689, 0.0142], ["C", 0.3362, 0.5023, 0.0142], ["C", 0.5005, 0.8337, 0.0148], ["C", 0.5019, 0.3352, 0.0145], ["C", 0.6679, 0.6697, 0.014], ["C", 0.8381, 0.0023, 0.0135], ["C", 0.6702, 0.1686, 0.0138], ["C", 0.8354, 0.5016, 0.0136], ["C", 0.0024, 0.8348, 0.0147], ["C", 0.0032, 0.3345, 0.0143], ["Si", 0.1657, 0.6656, 0.0576], ["Si", 0.3323, 1.0, 0.058], ["Si", 0.1675, 0.1677, 0.0573], ["Si", 0.3332, 0.4998, 0.0573], ["Si", 0.4997, 0.8324, 0.0586], ["Si", 0.4998, 0.3341, 0.0575], ["Si", 0.6669, 0.6671, 0.0574], ["Si", 0.8351, 0.0006, 0.0573], ["Si", 0.668, 0.1675, 0.0583], ["Si", 0.8338, 0.5006, 0.0572], ["Si", 0.0002, 0.8332, 0.0577], ["Si", 0.0011, 0.3335, 0.0573], ["C", 0.1667, 0.5, 0.0721], ["C", 0.3333, 0.8333, 0.0721], ["C", 0.1667, 1.0, 0.0721], ["C", 0.3333, 0.3333, 0.0721], ["C", 0.5, 0.6667, 0.0721], ["C", 0.5, 0.1667, 0.0721], ["C", 0.6667, 0.5, 0.0721], ["C", 0.8333, 0.8333, 0.0721], ["C", 0.6667, 1.0, 0.0721], ["C", 0.8333, 0.3333, 0.0721], ["C", 0.0, 0.6667, 0.0721], ["C", 0.0, 0.1667, 0.0721], ["Si", 0.1667, 0.5, 0.1156], ["Si", 0.3333, 0.8333, 0.1156], ["Si", 0.1667, 1.0, 0.1156], ["Si", 0.3333, 0.3333, 0.1156], ["Si", 0.5, 0.6667, 0.1156], ["Si", 0.5, 0.1667, 0.1156], ["Si", 0.6667, 0.5, 0.1156], ["Si", 0.8333, 0.8333, 0.1156], ["Si", 0.6667, 1.0, 0.1156], ["Si", 0.8333, 0.3333, 0.1156], ["Si", 0.0, 0.6667, 0.1156], ["Si", 0.0, 0.1667, 0.1156], ["C", 0.1667, 0.6667, 0.1301], ["C", 0.3333, 0.0, 0.1301], ["C", 0.1667, 0.1667, 0.1301], ["C", 0.3333, 0.5, 0.1301], ["C", 0.5, 0.8333, 0.1301], ["C", 0.5, 0.3333, 0.1301], ["C", 0.6667, 0.6667, 0.1301], ["C", 0.8333, 0.0, 0.1301], ["C", 0.6667, 0.1667, 0.1301], ["C", 0.8333, 0.5, 0.1301], ["C", 0.0, 0.8333, 0.1301], ["C", 0.0, 0.3333, 0.1301], ["Si", 0.1667, 0.6667, 0.1734], ["Si", 0.3333, 0.0, 0.1734], ["Si", 0.1667, 0.1667, 0.1734], ["Si", 0.3333, 0.5, 0.1734], ["Si", 0.5, 0.8333, 0.1734], ["Si", 0.5, 0.3333, 0.1734], ["Si", 0.6667, 0.6667, 0.1734], ["Si", 0.8333, 0.0, 0.1734], ["Si", 0.6667, 0.1667, 0.1734], ["Si", 0.8333, 0.5, 0.1734], ["Si", 0.0, 0.8333, 0.1734], ["Si", 0.0, 0.3333, 0.1734], ["C", 1.0, 0.5, 0.1877], ["C", 0.1667, 0.8333, 0.1877], ["C", 0.0, 0.0, 0.1877], ["C", 0.1667, 0.3333, 0.1877], ["C", 0.3333, 0.6667, 0.1877], ["C", 0.3333, 0.1667, 0.1877], ["C", 0.5, 0.5, 0.1877], ["C", 0.6667, 0.8333, 0.1877], ["C", 0.5, 1.0, 0.1877], ["C", 0.6667, 0.3333, 0.1877], ["C", 0.8333, 0.6667, 0.1877], ["C", 0.8333, 0.1667, 0.1877], ["Si", 1.0, 0.5, 0.2312], ["Si", 0.1667, 0.8333, 0.2312], ["Si", 0.0, 0.0, 0.2312], ["Si", 0.1667, 0.3333, 0.2312], ["Si", 0.3333, 0.6667, 0.2312], ["Si", 0.3333, 0.1667, 0.2312], ["Si", 0.5, 0.5, 0.2312], ["Si", 0.6667, 0.8333, 0.2312], ["Si", 0.5, 1.0, 0.2312], ["Si", 0.6667, 0.3333, 0.2312], ["Si", 0.8333, 0.6667, 0.2312], ["Si", 0.8333, 0.1667, 0.2312], ["C", 0.1667, 0.6667, 0.2457], ["C", 0.3333, 0.0, 0.2457], ["C", 0.1667, 0.1667, 0.2457], ["C", 0.3333, 0.5, 0.2457], ["C", 0.5, 0.8333, 0.2457], ["C", 0.5, 0.3333, 0.2457], ["C", 0.6667, 0.6667, 0.2457], ["C", 0.8333, 0.0, 0.2457], ["C", 0.6667, 0.1667, 0.2457], ["C", 0.8333, 0.5, 0.2457], ["C", 0.0, 0.8333, 0.2457], ["C", 0.0, 0.3333, 0.2457], ["H", 0.1667, 0.6667, 0.2703], ["H", 0.3333, 0.0, 0.2703], ["H", 0.1667, 0.1667, 0.2703], ["H", 0.3333, 0.5, 0.2703], ["H", 0.5, 0.8333, 0.2703], ["H", 0.5, 0.3333, 0.2703], ["H", 0.6667, 0.6667, 0.2703], ["H", 0.8333, 0.0, 0.2703], ["H", 0.6667, 0.1667, 0.2703], ["H", 0.8333, 0.5, 0.2703], ["H", 0.0, 0.8333, 0.2703], ["H", 0.0, 0.3333, 0.2703], ["N", 0.4735, 0.7949, 0.7195], ["O", 0.1508, 0.8136, 0.9617], ["N", 0.6409, 0.4363, 0.8922], ["O", 0.4724, 0.9544, 0.8569], ["Hf", 0.1811, 0.7601, 0.81], ["Hf", 0.4318, 0.1587, 0.7512], ["O", 0.6566, 0.8542, 0.9634], ["Hf", 0.7111, 0.3279, 0.8092], ["O", 0.2508, 0.6598, 0.8407], ["O", 0.4439, 0.3513, 0.7643], ["N", 0.1727, 0.5769, 0.7833], ["Nb", 0.4787, 0.6172, 0.6975], ["O", 0.6862, 0.0275, 0.8988], ["O", 0.3222, 0.975, 0.7223], ["N", 0.512, 0.7037, 0.9037], ["N", 0.7961, 0.1629, 0.6714], ["O", 0.5865, 0.8256, 0.8329], ["O", 0.0579, 0.7638, 0.7741], ["O", 0.6281, 0.6305, 0.7229], ["O", 0.3183, 0.1591, 0.6651], ["Nb", 0.3347, 0.8407, 0.6945], ["Nb", 0.8837, 0.1973, 0.7544], ["O", 0.2287, 0.0659, 0.7809], ["O", 0.0656, 0.288, 0.7265], ["O", 0.7283, 0.0072, 0.7788], ["O", 0.004, 0.666, 0.9115], ["Nb", 0.8288, 0.7767, 0.7005], ["N", 0.3291, 0.6717, 0.9605], ["O", 0.8138, 0.7072, 0.8698], ["O", 0.555, 0.1437, 0.785], ["Hf", 0.1712, 0.1708, 0.9297], ["O", 0.3213, 0.6526, 0.6681], ["O", 0.9981, 0.4882, 0.6675], ["Hf", 0.9803, 0.8231, 0.9318], ["O", 0.8411, 0.6872, 0.9629], ["N", 0.1821, 0.849, 0.6694], ["N", 0.2577, 0.179, 0.7243], ["N", 0.2353, 0.9412, 0.8399], ["O", 0.0109, 0.4953, 0.9616], ["Nb", 0.188, 0.6787, 0.9324], ["Nb", 0.1825, 0.0186, 0.6928], ["Nb", 0.2317, 0.2936, 0.7508], ["N", 0.4358, 0.6012, 0.7836], ["N", 0.4916, 0.9693, 0.6693], ["O", 0.0102, 0.9874, 0.6679], ["O", 0.3413, 0.1786, 0.961], ["O", 0.5025, 0.5001, 0.9619], ["N", 0.986, 0.9397, 0.8195], ["O", 0.5802, 0.2545, 0.7195], ["O", 0.482, 0.4971, 0.6656], ["O", 0.0294, 0.0038, 0.962], ["Hf", 0.6241, 0.5534, 0.7741], ["O", 0.1654, 0.5029, 0.9134], ["O", 0.0196, 0.1956, 0.9092], ["Nb", 0.3392, 0.67, 0.7571], ["O", 0.1745, 0.6437, 0.7204], ["O", 0.3886, 0.8524, 0.7869], ["Nb", 0.7479, 0.2892, 0.6975], ["N", 0.8408, 0.3393, 0.9053], ["Nb", 0.5899, 0.9751, 0.8065], ["Hf", 0.6684, 0.9637, 0.6972], ["O", 0.6601, 0.3299, 0.9628], ["Hf", 0.8528, 0.5295, 0.8802], ["Nb", 0.3269, 0.9727, 0.8826], ["Hf", 0.5286, 0.3144, 0.9291], ["Nb", 0.1905, 0.0793, 0.8242], ["O", 0.7107, 0.1349, 0.8311], ["O", 0.8254, 0.3855, 0.8487], ["Nb", 0.2809, 0.5046, 0.8136], ["O", 0.8456, 0.1804, 0.9619], ["N", 0.1805, 0.336, 0.9592], ["Hf", 0.6648, 0.1897, 0.8743], ["O", 0.5447, 0.2475, 0.8418], ["O", 0.8444, 0.876, 0.913], ["O", 0.3562, 0.3428, 0.9114], ["N", 0.7653, 0.4695, 0.7714], ["O", 0.8068, 0.9244, 0.7224], ["N", 0.8731, 0.6451, 0.7219], ["N", 0.919, 0.393, 0.7243], ["Nb", 0.9694, 0.3206, 0.9301], ["O", 0.9757, 0.6608, 0.8332], ["Nb", 0.6755, 0.876, 0.9199], ["Nb", 0.844, 0.7296, 0.8289], ["O", 0.1548, 0.3509, 0.6676], ["Hf", 0.4992, 0.4026, 0.8562], ["Nb", 0.4363, 0.737, 0.8644], ["N", 0.4799, 0.1336, 0.9036], ["Nb", 0.1125, 0.4555, 0.6994], ["O", 0.2162, 0.3155, 0.7998], ["O", 0.0189, 0.1252, 0.7656], ["O", 0.029, 0.9092, 0.7223], ["O", 0.713, 0.1232, 0.7292], ["O", 0.2854, 0.2254, 0.8536], ["O", 0.8833, 0.3022, 0.7862], ["Hf", 0.357, 0.5164, 0.9338], ["O", 0.1626, 0.9861, 0.9083], ["N", 0.4029, 0.544, 0.8499], ["N", 0.3139, 0.4968, 0.7253], ["N", 0.6594, 0.7978, 0.6706], ["Hf", 0.9859, 0.92, 0.7687], ["N", 0.3067, 0.7969, 0.9006], ["O", 0.6812, 0.3553, 0.6644], ["Nb", 0.941, 0.5703, 0.7495], ["N", 0.6506, 0.5236, 0.8206], ["O", 0.7901, 0.7587, 0.7821], ["O", 0.8378, 0.6807, 0.6643]]}, "definitions": "The barrier for holes is the channel's valence edge less the insulator's, and that for electrons is the insulator's conduction edge less the channel's. By our own rule, the glass's valence edge passes over one filled level for every 20 anions, which in oxides usually puts it 0.2 to 0.7 eV under the highest, and with nitrogen can put it further. Its conduction edge passes over up to as many empty levels that are spread over fewer than ten atoms.", "run_times": ["r²SCAN and HSE06 on the channel's crystal (8 atoms): 8 s on 16 vCPUs (Intel Xeon).", "melt, quench and vibrations of the glass with PET-MAD, 6 runs (105 atoms): 1,470 to 2,579 s each on 4 vCPUs (AMD EPYC).", "r²SCAN relaxation of the glass in the DFT code, 6 runs (105 atoms): 339 to 1,140 s each on 16 vCPUs (AMD EPYC, Intel Xeon).", "levels of the glass in the DFT code, once with HSE06 and twice with dielectric-dependent PBE0, 6 runs (105 atoms): 449 to 666 s each on 16 vCPUs (AMD EPYC, Intel Xeon).", "melt and quench of the insulator on the channel with PET-MAD, 10 runs (274 atoms): 1,014 to 1,806 s each on 16 vCPUs (AMD EPYC, Intel Xeon).", "r²SCAN relaxation of the stack in the DFT code, 10 runs (370 atoms): 288 to 657 s each on 16 vCPUs (AMD EPYC, Intel Xeon)."]}